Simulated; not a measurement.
{"material": "amorphous SiO₂/largely crystalline HfO₂ with an oxide layer of Zr, at 3.6×10¹⁴ cations/cm²", "family": "thinner and thicker dipole layers between amorphous silica and largely crystalline hafnia", "design": {"dopant": "Zr", "codopant": null, "share": 50, "cations": 4}, "added_cations_1e14_per_cm2": {"Zr": 3.63}, "method": "Learned potentials made this structure. NEP89 quenched the two films, and PET-MAD relaxed them, and then, with every mass set to 25 u, melted the middle of the stack at 5000 K, held it at 3200 K for 4.5 ps, cooled it to 1400 K in 9 ps and then to 100 K, and relaxed it. r²SCAN at 500 eV (PAW, Γ point, dipole correction) then relaxed it for up to 12 steps, towards 0.12 eV/Å. Atoms tagged 0 stayed where the potentials put them, and those tagged 2 moved as one body. The undoped stacks' and crystalline oxides' values were calculated beforehand in the DFT code, with the same PAW files. A threshold shift is the vacuum step of a blank, which is the same stack with a layer of HfO₂, less this stack's. The blank's layer has as many cations as this one. What HSE06 adds to the blank is taken from a blank with eight. No cell was tested for whether bonds still join the silica to the hafnia.", "check_against_measurements": "At this dose the method failed its check. With La, Al and Y, mean shifts from the blank were 0.165 V off, where predicting no shift gives 0.166, though the three came out in the measured order. From the stack with no layer, which wasn't the check's zero, they were 0.05 V off. The measured values were interpolated or scaled from other doses, and the other elements and quantities are unchecked at this one. No measured shift was compared for Zr.", "limits": "There is no silicon channel, gate metal or fixed charge, and the layer was put at the interface by hand. The potentials have no explicit long-range electrostatics. PET-MAD's energies favour large dipoles more than r²SCAN's do, so it probably exaggerates differences between layers. The slab's free faces can set its gap. The melt's height is fixed by an assumed volume for each oxide, which the added thickness mostly repeats.", "note": "This is one small glass. Its step scatters from glass to glass by 0.6 to 1.2 V, depending on the layer, so only the mean of many is a prediction. A state's shares are as the DFT code divides it among the atoms, and another division would give other shares.", "zero_of_the_shifts": "The blank only adds HfO₂ to HfO₂, which should shift nothing, yet its vacuum step lies 0.21 ± 0.05 V from that of the stack with no layer, for an unknown cause. So the zero of these shifts is unsure by about that much, and those from the blank were mostly more negative than the measured ones. This layer's mean shift is negative from the blank and positive from the stack with no layer, so the calculation doesn't show which way it moves a threshold.", "threshold_shift_of_all_cells_V": {"mean": -0.005, "standard_error": 0.066, "cells": 126, "mean_from_the_stack_with_no_layer": 0.207}, "r2SCAN": {"vacuum_step_hafnia_less_silica_eV": -3.054, "slab_gap_eV": 2.0, "highest_filled_state_shares": {"O": 0.94, "Si": 0.06, "Hf": 0.0, "Zr": 0.0}, "lowest_empty_state_shares": {"O": 0.39, "Si": 0.0, "Hf": 0.59, "Zr": 0.02}, "threshold_shift_V": 1.211, "largest_force_left_eV_per_angstrom": 0.22, "dopants": {"Zr": {"effective_coordination_number": 4.62, "oxygen_bond_angstrom": 2.049, "share_of_its_oxygens_on_Si": 0.44, "share_of_its_oxygens_on_Hf": 0.67}}, "Si_O_Si_bridges": 43, "oxygens_on_one_Si": 10, "O_O_bonds": 0}, "structure_from_the_learned_potentials": {"cell_angstrom": [10.5, 10.5, 28.0], "elements": "O Si O Si O O O Si Si Si Si O O O O O O O Si O O O O O O O O Si Si O O O Si Si Si Si O O O O O Si O Si Si O O Si O O O Si Si Si O O Si O O O O O O O O O O Si Si O O Si O O O Hf Hf O O O O Hf Hf O O Hf O O O Hf Hf O Hf O O O O O O Hf Hf Hf O Hf Hf O O O O O O O O O Hf Hf Hf O O O O Hf Hf O O O Hf O O Hf O Hf Hf O Hf O O O O Hf O O O O O Zr O Zr Zr O O O Zr O O O", "tags": "000111001000100001110011001000101100001100001110000111111100111110111110122111221122221221111121112222111211111111122221222222111121212122122222111111111111", "positions_angstrom": [[5.39, 8.342, 5.88], [2.246, 3.444, 5.963], [2.34, 6.485, 7.947], [3.521, 8.97, 10.969], [8.96, 5.457, 10.524], [8.983, 0.658, 11.828], [1.194, 2.421, 5.246], [0.856, 8.887, 6.462], [7.94, 6.016, 9.329], [4.861, 2.137, 6.578], [2.404, 6.354, 6.318], [0.125, 1.775, 7.571], [9.821, 9.15, 10.244], [1.341, 10.381, 6.024], [5.27, 7.155, 8.195], [6.27, 3.005, 6.59], [5.158, 4.375, 8.438], [3.038, 3.822, 9.953], [2.025, 1.039, 11.044], [8.349, 0.437, 14.386], [3.773, 2.955, 5.671], [7.704, 4.504, 8.474], [8.826, 5.451, 13.437], [3.227, 4.755, 12.476], [3.962, 6.274, 5.95], [1.108, 8.76, 8.059], [2.349, 8.153, 10.201], [6.443, 4.4, 7.443], [5.823, 9.786, 6.493], [7.312, 9.922, 5.904], [7.265, 9.065, 9.806], [1.628, 7.661, 5.723], [2.981, 7.528, 13.734], [5.736, 2.75, 12.216], [0.986, 2.712, 8.551], [5.941, 8.342, 9.051], [6.418, 5.698, 6.45], [5.719, 9.681, 8.122], [3.321, 0.096, 10.872], [9.865, 8.928, 12.923], [4.353, 1.982, 8.129], [0.433, 1.247, 6.067], [5.031, 0.62, 6.02], [8.786, 10.09, 6.457], [10.008, 9.953, 11.615], [4.891, 8.579, 10.326], [3.355, 8.577, 12.582], [1.553, 7.498, 8.961], [9.752, 8.802, 6.194], [9.444, 0.815, 5.605], [1.853, 4.984, 5.628], [2.369, 3.902, 11.459], [0.001, 5.117, 10.213], [8.161, 1.34, 13.037], [0.979, 0.046, 11.767], [2.213, 2.359, 11.966], [7.844, 4.171, 13.62], [6.66, 1.443, 12.476], [0.121, 3.906, 9.198], [8.699, 10.322, 8.072], [8.723, 7.357, 8.539], [6.675, 6.71, 9.945], [1.526, 6.858, 13.523], [0.522, 6.536, 9.697], [1.492, 1.616, 9.635], [2.088, 3.343, 7.562], [0.894, 4.664, 11.488], [8.667, 8.955, 9.089], [4.435, 3.202, 9.291], [5.225, 2.751, 10.668], [6.627, 4.111, 12.53], [5.295, 6.881, 6.593], [2.982, 9.664, 17.878], [7.733, 0.586, 22.75], [7.405, 9.336, 20.937], [5.05, 5.786, 18.614], [7.211, 0.6, 17.373], [9.71, 7.675, 15.163], [10.174, 0.591, 22.699], [4.876, 9.343, 20.741], [5.926, 9.47, 17.006], [2.117, 3.935, 17.254], [1.042, 4.086, 21.226], [2.482, 4.085, 22.752], [4.923, 7.591, 22.699], [8.879, 5.836, 22.326], [2.331, 3.784, 15.304], [7.733, 4.086, 22.754], [2.156, 2.336, 20.938], [9.825, 2.357, 18.633], [8.114, 7.338, 16.526], [4.677, 2.706, 13.445], [7.49, 4.03, 17.089], [5.786, 0.598, 19.024], [2.483, 0.585, 22.752], [8.52, 2.223, 17.03], [2.992, 8.066, 15.336], [0.695, 0.56, 18.959], [7.405, 2.338, 20.938], [3.627, 5.836, 22.327], [3.628, 9.335, 22.326], [6.292, 4.088, 21.227], [0.909, 7.658, 19.068], [10.105, 5.748, 18.55], [9.806, 9.336, 18.648], [2.155, 9.336, 20.937], [3.199, 1.973, 17.501], [5.92, 7.604, 19.219], [9.035, 5.547, 16.771], [0.819, 4.076, 19.071], [6.047, 2.33, 17.086], [6.158, 4.073, 19.0], [8.729, 2.823, 13.373], [3.621, 4.268, 18.635], [4.776, 2.502, 18.606], [1.042, 0.586, 21.226], [8.879, 2.337, 22.327], [10.174, 4.092, 22.696], [10.128, 2.343, 20.742], [8.886, 7.534, 18.487], [7.734, 7.586, 22.751], [1.043, 7.586, 21.224], [8.878, 9.336, 22.326], [2.483, 7.585, 22.75], [10.127, 9.346, 20.74], [10.126, 5.845, 20.74], [4.827, 9.203, 18.594], [4.458, 5.178, 16.221], [8.588, 9.543, 16.748], [2.003, 7.806, 17.274], [2.155, 5.835, 20.937], [1.696, 0.642, 17.104], [6.292, 7.586, 21.226], [0.566, 9.228, 17.004], [6.292, 0.586, 21.225], [6.546, 6.097, 17.246], [7.406, 5.836, 20.94], [10.174, 7.591, 22.696], [3.947, 7.334, 17.742], [3.628, 2.335, 22.328], [4.878, 2.342, 20.743], [4.923, 4.09, 22.698], [4.924, 0.588, 22.698], [4.876, 5.845, 20.742], [1.294, 5.884, 17.202], [9.859, 9.815, 15.041], [8.582, 0.504, 18.89], [10.084, 6.917, 13.375], [5.011, 7.064, 15.762], [6.769, 7.556, 15.094], [8.802, 4.116, 18.777], [7.221, 4.177, 15.119], [3.898, 4.303, 14.295], [4.239, 6.482, 13.955], [0.934, 0.428, 15.251], [0.694, 2.45, 17.154]]}, "structure_after_r2SCAN": {"cell_angstrom": [10.5, 10.5, 28.0], "elements": "O Si O Si O O O Si Si Si Si O O O O O O O Si O O O O O O O O Si Si O O O Si Si Si Si O O O O O Si O Si Si O O Si O O O Si Si Si O O Si O O O O O O O O O O Si Si O O Si O O O Hf Hf O O O O Hf Hf O O Hf O O O Hf Hf O Hf O O O O O O Hf Hf Hf O Hf Hf O O O O O O O O O Hf Hf Hf O O O O Hf Hf O O O Hf O O Hf O Hf Hf O Hf O O O O Hf O O O O O Zr O Zr Zr O O O Zr O O O", "tags": "000111001000100001110011001000101100001100001110000111111100111110111110122111221122221221111121112222111211111111122221222222111121212122122222111111111111", "positions_angstrom": [[5.39, 8.342, 5.88], [2.246, 3.444, 5.963], [2.34, 6.485, 7.947], [3.531, 9.028, 10.913], [8.985, 5.476, 10.538], [8.999, 0.223, 12.177], [1.194, 2.421, 5.246], [0.856, 8.887, 6.462], [7.923, 6.01, 9.333], [4.861, 2.137, 6.578], [2.404, 6.354, 6.318], [0.125, 1.775, 7.571], [9.864, 9.149, 10.137], [1.341, 10.381, 6.024], [5.27, 7.155, 8.195], [6.27, 3.005, 6.59], [5.158, 4.375, 8.438], [3.071, 3.786, 9.954], [2.031, 1.063, 11.035], [8.113, 0.154, 14.6], [3.773, 2.955, 5.671], [7.704, 4.504, 8.474], [9.116, 5.095, 13.356], [3.342, 4.765, 12.388], [3.962, 6.274, 5.95], [1.108, 8.76, 8.059], [2.351, 8.186, 10.185], [6.443, 4.4, 7.443], [5.823, 9.786, 6.493], [7.312, 9.922, 5.904], [7.277, 9.051, 9.8], [1.628, 7.661, 5.723], [3.174, 7.493, 13.58], [5.908, 2.606, 12.054], [0.986, 2.712, 8.551], [5.941, 8.342, 9.051], [6.418, 5.698, 6.45], [5.719, 9.681, 8.122], [3.341, 0.153, 10.828], [10.137, 8.556, 12.716], [4.353, 1.982, 8.129], [0.433, 1.247, 6.067], [5.031, 0.62, 6.02], [8.786, 10.09, 6.457], [10.119, 9.754, 11.573], [4.902, 8.599, 10.315], [3.374, 8.663, 12.517], [1.553, 7.498, 8.961], [9.752, 8.802, 6.194], [9.444, 0.815, 5.605], [1.853, 4.984, 5.628], [2.417, 3.905, 11.45], [0.008, 5.119, 10.187], [8.083, 1.046, 13.196], [0.987, 0.046, 11.717], [2.19, 2.38, 11.974], [8.012, 3.928, 13.486], [6.688, 1.219, 12.421], [0.121, 3.906, 9.198], [8.699, 10.322, 8.072], [8.713, 7.334, 8.525], [6.67, 6.68, 9.97], [1.805, 6.662, 13.421], [0.538, 6.556, 9.748], [1.479, 1.636, 9.642], [2.088, 3.343, 7.562], [0.923, 4.726, 11.501], [8.657, 8.94, 9.051], [4.46, 3.18, 9.266], [5.304, 2.638, 10.562], [6.963, 3.858, 12.24], [5.295, 6.881, 6.593], [3.086, 9.438, 17.608], [7.878, 0.305, 22.374], [7.549, 9.055, 20.561], [5.227, 5.551, 18.162], [7.415, 0.307, 16.754], [10.003, 7.312, 14.858], [10.318, 0.31, 22.323], [5.021, 9.061, 20.364], [5.922, 9.152, 16.528], [2.268, 3.632, 16.958], [1.187, 3.805, 20.85], [2.627, 3.804, 22.376], [5.068, 7.31, 22.323], [9.023, 5.555, 21.95], [2.676, 3.662, 15.062], [7.877, 3.805, 22.378], [2.3, 2.055, 20.562], [9.954, 2.039, 18.257], [8.412, 6.918, 16.149], [4.873, 2.727, 13.284], [7.64, 3.761, 16.814], [5.959, 0.311, 18.614], [2.628, 0.304, 22.376], [8.664, 1.994, 16.656], [3.176, 8.022, 15.159], [0.827, 0.274, 18.596], [7.55, 2.056, 20.562], [3.772, 5.554, 21.951], [3.773, 9.053, 21.949], [6.437, 3.806, 20.851], [1.062, 7.406, 18.734], [10.292, 5.423, 18.208], [9.932, 9.018, 18.279], [2.3, 9.055, 20.561], [3.334, 1.671, 17.165], [6.107, 7.374, 18.839], [9.284, 5.111, 16.422], [0.994, 3.76, 18.738], [6.189, 2.039, 16.645], [6.321, 3.78, 18.605], [8.763, 2.476, 13.521], [3.832, 3.97, 18.21], [4.967, 2.186, 18.196], [1.186, 0.305, 20.85], [9.023, 2.056, 21.951], [10.318, 3.81, 22.32], [10.272, 2.062, 20.366], [9.107, 7.162, 18.12], [7.878, 7.305, 22.375], [1.187, 7.305, 20.848], [9.023, 9.055, 21.95], [2.627, 7.304, 22.374], [10.271, 9.064, 20.364], [10.271, 5.564, 20.364], [4.95, 8.971, 18.254], [4.683, 5.296, 16.008], [8.708, 9.074, 16.454], [2.162, 7.532, 16.97], [2.3, 5.554, 20.561], [1.831, 0.354, 16.75], [6.437, 7.305, 20.85], [0.689, 8.946, 16.644], [6.436, 0.304, 20.849], [6.84, 5.852, 16.973], [7.55, 5.554, 20.564], [10.318, 7.31, 22.32], [4.039, 7.145, 17.583], [3.772, 2.054, 21.952], [5.022, 2.061, 20.367], [5.067, 3.809, 22.322], [5.068, 0.307, 22.322], [5.021, 5.564, 20.366], [1.479, 5.604, 16.912], [9.955, 9.44, 14.747], [8.725, 0.209, 18.379], [10.408, 6.512, 13.038], [5.324, 7.192, 15.498], [7.081, 7.35, 14.749], [8.968, 3.813, 18.488], [7.175, 4.097, 14.865], [4.216, 4.362, 14.126], [4.529, 6.566, 13.709], [0.924, 0.148, 14.92], [0.833, 2.161, 16.788]]}, "run_times": ["melt and quench of 2 cells with the learned potential PET-MAD, 64 runs (156 atoms): 1,876 to 5,556 s each on 4 vCPUs (AMD EPYC, Intel Xeon).", "r²SCAN relaxation, 128 runs (156 atoms): 100 to 693 s each on 16 vCPUs (AMD EPYC, Intel Xeon).", "HSE06 single point, 4 runs (156 atoms): 367 to 879 s each on 16 vCPUs (AMD EPYC, Intel Xeon)."]}